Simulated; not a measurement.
{"material": "amorphous SiO₂/largely crystalline HfO₂ with an oxide layer of 50% Mg and 50% Rb", "family": "dipole layers between amorphous silica and largely crystalline hafnia", "design": {"dopant": "Rb", "codopant": "Mg", "share": 50}, "added_cations_1e14_per_cm2": {"Mg": 3.63, "Rb": 3.63}, "method": "Learned potentials made this structure. NEP89 quenched the two films, and PET-MAD relaxed them, and then, with every mass set to 25 u, melted the middle of the stack at 5000 K, held it at 3200 K for 4.5 ps, cooled it to 1400 K in 9 ps and then to 100 K, and relaxed it. r²SCAN at 500 eV (PAW, Γ point, dipole correction) then relaxed it for up to 12 steps, towards 0.12 eV/Å. Atoms tagged 0 stayed where the potentials put them, and those tagged 2 moved as one body. The undoped stacks' and crystalline oxides' values were calculated beforehand in the DFT code, with the same PAW files. A threshold shift is the vacuum step of a blank, which is the same stack with a layer of HfO₂, less this stack's.", "check_against_measurements": "This method missed its check: for six elements, differences between mean shifts were 0.32 V off, where 0.25 was allowed and predicting no change gives 0.44. That supports a large change's direction, and not its size. The other quantities are unchecked. No measured shift was compared for Rb.", "limits": "There is no silicon channel, gate metal or fixed charge, and the layer was put at the interface by hand. The potentials have no explicit long-range electrostatics. PET-MAD's energies favour large dipoles more than r²SCAN's do, so it probably exaggerates differences between layers. The slab's free faces can set its gap. The melt's height is fixed by an assumed volume for each oxide, which the added thickness mostly repeats.", "note": "This is one small glass. Its step scatters from glass to glass by 0.6 to 1.2 V, depending on the layer, so only the mean of many is a prediction. A state's shares are as the DFT code divides it among the atoms, and another division would give other shares.", "zero_of_the_shifts": "The blank only adds HfO₂ to HfO₂, which should shift nothing, yet its vacuum step lies 0.26 ± 0.05 V from that of the stack with no layer, for an unknown cause. So the zero of these shifts is unsure by about that much, and those from the blank were mostly more negative than the measured ones.", "threshold_shift_of_all_cells_V": {"mean": -1.329, "standard_error": 0.092, "cells": 126, "mean_from_the_stack_with_no_layer": -1.071}, "r2SCAN": {"vacuum_step_hafnia_less_silica_eV": 1.517, "slab_gap_eV": 1.412, "highest_filled_state_shares": {"O": 0.93, "Si": 0.0, "Hf": 0.05, "Mg": 0.01, "Rb": 0.0}, "lowest_empty_state_shares": {"O": 0.56, "Si": 0.44, "Hf": 0.0, "Mg": 0.0, "Rb": 0.0}, "threshold_shift_V": -2.793, "largest_force_left_eV_per_angstrom": 0.039, "dopants": {"Mg": {"effective_coordination_number": 4.12, "oxygen_bond_angstrom": 2.022, "share_of_its_oxygens_on_Si": 0.43, "share_of_its_oxygens_on_Hf": 0.64}, "Rb": {"effective_coordination_number": 5.7, "oxygen_bond_angstrom": 2.94, "share_of_its_oxygens_on_Si": 0.59, "share_of_its_oxygens_on_Hf": 0.41}}, "Si_O_Si_bridges": 44, "oxygens_on_one_Si": 8, "O_O_bonds": 0}, "structure_from_the_learned_potentials": {"cell_angstrom": [10.5, 10.5, 29.0], "elements": "O O O O O O Si O Si Si Si O O O O O Si Si Si O O O O O O Si Si Si O O O Si O O O O Si O O O O Si O O O O Si Si O O Si Si O O Si O O O O O Si Si Si Si O O O Si O O O Si O O Hf O O Hf Hf Hf O O O Hf O O O O Hf O O O Hf O O Hf O O O O Hf O Hf O O Hf O O O O O O Hf Hf Hf O Hf Hf O O O Hf Hf O Hf O O O Hf O Hf O O O O O O O O Hf Hf O O Hf O Mg Mg Rb O Rb Rb Mg O O Mg O O Rb", "tags": "01000110010010111010110110011101111010000110111101110000110000011010101022221112112112212212212122211122122221112211111112221112121121212122221111111111111111", "positions_angstrom": [[2.609, 7.785, 8.363], [7.34, 4.285, 11.868], [5.663, 5.964, 8.58], [4.306, 8.141, 6.415], [8.296, 1.01, 6.251], [8.941, 8.184, 11.756], [8.697, 1.38, 11.718], [8.242, 5.737, 7.575], [5.286, 4.387, 8.514], [8.992, 4.428, 12.48], [10.488, 8.053, 6.529], [6.395, 3.799, 7.504], [0.403, 4.45, 12.726], [2.153, 3.563, 5.795], [5.557, 3.745, 9.951], [1.255, 9.704, 9.604], [1.809, 4.765, 12.081], [8.825, 5.439, 6.088], [1.209, 8.114, 9.232], [3.838, 4.085, 7.852], [4.226, 1.311, 9.981], [2.945, 4.083, 13.114], [0.274, 1.742, 6.085], [7.61, 1.998, 10.653], [7.162, 8.307, 13.67], [6.728, 1.001, 6.582], [0.624, 3.317, 6.329], [3.267, 7.763, 15.442], [8.005, 7.052, 9.706], [8.243, 0.125, 12.636], [6.477, 1.127, 8.21], [5.443, 0.43, 9.294], [2.723, 6.15, 12.039], [5.915, 10.425, 10.799], [5.505, 2.299, 12.107], [6.797, 8.0, 7.599], [1.331, 3.332, 9.254], [1.538, 8.068, 6.011], [9.853, 0.628, 8.279], [2.889, 5.972, 6.34], [6.051, 10.086, 6.158], [3.666, 5.606, 13.37], [1.393, 1.789, 9.489], [4.785, 4.361, 5.435], [3.85, 0.304, 12.667], [1.747, 4.29, 10.402], [4.768, 0.937, 11.561], [0.323, 0.516, 9.568], [9.567, 6.902, 5.791], [9.988, 0.77, 10.895], [8.486, 9.025, 13.098], [9.321, 6.99, 10.752], [9.976, 4.324, 5.759], [4.895, 9.647, 8.479], [7.15, 6.618, 8.392], [6.222, 2.207, 5.598], [0.274, 0.476, 15.994], [0.467, 7.282, 10.42], [7.487, 4.775, 5.326], [0.604, 3.731, 7.883], [3.409, 4.463, 6.318], [5.507, 8.925, 7.161], [6.265, 3.812, 5.884], [6.525, 3.151, 11.143], [5.234, 5.709, 13.35], [0.049, 7.833, 8.18], [8.59, 5.132, 13.854], [2.859, 7.511, 6.779], [9.357, 5.459, 11.196], [9.984, 9.557, 6.18], [9.667, 8.958, 14.173], [9.77, 0.587, 6.672], [8.871, 3.644, 21.66], [1.878, 8.895, 21.667], [7.121, 10.308, 22.146], [3.621, 1.249, 23.674], [9.563, 9.441, 17.715], [0.144, 8.874, 15.879], [1.92, 3.729, 19.471], [5.373, 2.396, 23.248], [1.176, 2.42, 18.21], [5.312, 4.736, 17.863], [3.626, 8.94, 23.626], [0.148, 0.754, 17.89], [3.442, 7.615, 19.698], [1.874, 6.173, 21.858], [7.124, 6.499, 23.67], [0.412, 7.613, 19.602], [7.123, 5.058, 22.144], [1.874, 3.645, 21.663], [8.622, 4.499, 17.774], [5.376, 3.642, 21.661], [3.622, 10.308, 22.149], [8.517, 6.996, 18.785], [8.873, 8.893, 21.664], [7.137, 5.918, 17.835], [0.124, 6.499, 23.672], [5.372, 0.921, 21.86], [7.123, 1.25, 23.67], [5.122, 9.995, 17.989], [9.15, 8.677, 19.497], [6.909, 6.754, 16.063], [8.872, 2.396, 23.245], [3.624, 3.69, 23.62], [3.346, 7.413, 16.987], [1.875, 7.644, 23.25], [1.873, 0.922, 21.859], [0.122, 1.25, 23.672], [3.625, 6.497, 23.67], [7.0, 2.216, 19.815], [7.082, 4.773, 19.948], [1.972, 5.226, 18.166], [0.123, 10.31, 22.148], [3.623, 5.058, 22.144], [7.03, 0.669, 18.054], [0.167, 10.219, 20.011], [5.388, 3.36, 19.429], [3.829, 6.11, 18.39], [3.73, 4.814, 20.058], [2.081, 8.85, 15.081], [8.885, 1.694, 18.293], [5.374, 7.645, 23.246], [1.873, 2.396, 23.248], [0.122, 8.941, 23.623], [5.196, 8.824, 19.58], [3.617, 10.146, 20.09], [5.558, 2.02, 17.746], [8.873, 0.92, 21.858], [1.899, 8.937, 19.594], [5.371, 8.893, 21.661], [3.682, 0.912, 17.806], [7.182, 9.744, 19.736], [5.374, 6.17, 21.855], [0.008, 4.522, 19.941], [7.121, 8.941, 23.62], [0.13, 7.107, 16.639], [7.123, 3.692, 23.622], [7.185, 10.358, 16.336], [0.12, 3.692, 23.619], [0.123, 5.06, 22.145], [8.874, 7.645, 23.249], [8.874, 6.172, 21.858], [3.558, 2.397, 19.272], [8.641, 3.448, 19.47], [9.209, 2.697, 12.53], [6.476, 8.702, 15.584], [3.598, 10.24, 14.558], [5.336, 7.781, 11.399], [3.02, 6.322, 14.67], [5.645, 2.898, 15.077], [0.179, 4.588, 15.626], [7.026, 6.274, 14.15], [3.536, 1.12, 15.892], [5.719, 7.154, 18.697], [10.484, 6.128, 18.369], [1.991, 10.125, 17.975], [4.584, 8.585, 14.948], [1.156, 1.645, 13.771]]}, "structure_after_r2SCAN": {"cell_angstrom": [10.5, 10.5, 29.0], "elements": "O O O O O O Si O Si Si Si O O O O O Si Si Si O O O O O O Si Si Si O O O Si O O O O Si O O O O Si O O O O Si Si O O Si Si O O Si O O O O O Si Si Si Si O O O Si O O O Si O O Hf O O Hf Hf Hf O O O Hf O O O O Hf O O O Hf O O Hf O O O O Hf O Hf O O Hf O O O O O O Hf Hf Hf O Hf Hf O O O Hf Hf O Hf O O O Hf O Hf O O O O O O O O Hf Hf O O Hf O Mg Mg Rb O Rb Rb Mg O O Mg O O Rb", "tags": "01000110010010111010110110011101111010000110111101110000110000011010101022221112112112212212212122211122122221112211111112221112121121212122221111111111111111", "positions_angstrom": [[2.609, 7.785, 8.363], [7.369, 4.3, 11.887], [5.663, 5.964, 8.58], [4.306, 8.141, 6.415], [8.296, 1.01, 6.251], [9.05, 8.253, 11.636], [8.763, 1.452, 11.689], [8.242, 5.737, 7.575], [5.286, 4.387, 8.514], [9.05, 4.47, 12.443], [10.488, 8.053, 6.529], [6.395, 3.799, 7.504], [0.464, 4.526, 12.616], [2.153, 3.563, 5.795], [5.585, 3.758, 9.943], [1.243, 9.676, 9.614], [1.882, 4.782, 11.989], [8.825, 5.439, 6.088], [1.216, 8.09, 9.237], [3.838, 4.085, 7.852], [4.232, 1.362, 9.913], [3.004, 4.093, 13.023], [0.274, 1.742, 6.085], [7.658, 2.048, 10.628], [7.238, 8.348, 13.524], [6.728, 1.001, 6.582], [0.624, 3.317, 6.329], [3.345, 7.838, 15.208], [8.024, 7.072, 9.673], [8.312, 0.16, 12.534], [6.477, 1.127, 8.21], [5.438, 0.44, 9.279], [2.837, 6.125, 11.868], [5.916, 10.488, 10.779], [5.517, 2.333, 12.074], [6.797, 8.0, 7.599], [1.377, 3.281, 9.212], [1.538, 8.068, 6.011], [9.853, 0.628, 8.279], [2.889, 5.972, 6.34], [6.051, 10.086, 6.158], [3.753, 5.599, 13.238], [1.489, 1.728, 9.32], [4.785, 4.361, 5.435], [3.792, 0.354, 12.549], [1.826, 4.205, 10.361], [4.756, 1.01, 11.506], [0.367, 0.52, 9.541], [9.567, 6.902, 5.791], [10.088, 0.919, 10.858], [8.57, 9.067, 12.995], [9.35, 6.987, 10.708], [9.976, 4.324, 5.759], [4.895, 9.647, 8.479], [7.15, 6.618, 8.392], [6.222, 2.207, 5.598], [0.335, 0.592, 15.813], [0.522, 7.198, 10.39], [7.487, 4.775, 5.326], [0.604, 3.731, 7.883], [3.409, 4.463, 6.318], [5.507, 8.925, 7.161], [6.265, 3.812, 5.884], [6.564, 3.184, 11.14], [5.317, 5.702, 13.251], [0.049, 7.833, 8.18], [8.692, 5.225, 13.795], [2.859, 7.511, 6.779], [9.342, 5.445, 11.1], [9.984, 9.557, 6.18], [9.76, 8.997, 14.042], [9.77, 0.587, 6.672], [8.954, 3.775, 21.436], [1.961, 9.026, 21.443], [7.205, 10.44, 21.921], [3.705, 1.38, 23.45], [9.571, 9.569, 17.508], [0.234, 8.988, 15.756], [2.002, 3.854, 19.266], [5.456, 2.527, 23.024], [1.21, 2.539, 18.042], [5.409, 4.804, 17.637], [3.71, 9.071, 23.401], [0.21, 0.872, 17.715], [3.511, 7.728, 19.44], [1.958, 6.304, 21.633], [7.207, 6.631, 23.445], [0.477, 7.733, 19.415], [7.206, 5.19, 21.92], [1.957, 3.776, 21.438], [8.721, 4.605, 17.56], [5.46, 3.773, 21.437], [3.706, 10.439, 21.924], [8.593, 7.108, 18.6], [8.956, 9.024, 21.439], [7.226, 6.004, 17.676], [0.208, 6.631, 23.447], [5.455, 1.053, 21.635], [7.207, 1.381, 23.446], [5.21, 10.019, 17.731], [9.217, 8.788, 19.306], [6.958, 6.883, 15.921], [8.956, 2.528, 23.021], [3.708, 3.822, 23.395], [3.524, 7.48, 16.733], [1.959, 7.775, 23.025], [1.957, 1.054, 21.635], [0.206, 1.382, 23.448], [3.708, 6.629, 23.446], [7.099, 2.32, 19.618], [7.169, 4.875, 19.707], [2.078, 5.326, 17.936], [0.207, 10.441, 21.924], [3.707, 5.19, 21.919], [7.132, 0.746, 17.844], [0.243, 10.345, 19.772], [5.472, 3.449, 19.242], [3.937, 6.193, 18.176], [3.824, 4.923, 19.833], [2.162, 8.934, 14.897], [8.944, 1.814, 18.056], [5.457, 7.776, 23.021], [1.957, 2.527, 23.023], [0.206, 9.072, 23.399], [5.277, 8.911, 19.366], [3.699, 10.276, 19.825], [5.625, 2.064, 17.608], [8.956, 1.051, 21.633], [1.971, 9.033, 19.384], [5.455, 9.025, 21.436], [3.77, 0.967, 17.682], [7.259, 9.85, 19.51], [5.457, 6.302, 21.631], [0.091, 4.664, 19.72], [7.204, 9.073, 23.396], [0.258, 7.227, 16.501], [7.207, 3.824, 23.397], [7.208, 10.538, 16.062], [0.204, 3.823, 23.394], [0.206, 5.191, 21.92], [8.957, 7.776, 23.024], [8.958, 6.303, 21.633], [3.62, 2.509, 19.068], [8.731, 3.553, 19.261], [9.264, 2.756, 12.511], [6.506, 8.811, 15.446], [3.633, 10.337, 14.469], [5.122, 8.052, 11.689], [3.045, 6.404, 14.444], [5.84, 2.921, 15.044], [0.401, 4.706, 15.522], [7.11, 6.342, 14.062], [3.597, 1.231, 15.762], [5.81, 7.212, 18.56], [10.548, 6.23, 18.218], [2.036, 10.186, 17.732], [4.648, 8.648, 14.639], [1.272, 1.751, 13.707]]}, "run_times": ["melt and quench of 2 cells with the learned potential PET-MAD, 64 runs (158 atoms): 4,064 to 5,571 s each on 4 vCPUs (AMD EPYC).", "r²SCAN relaxation, 126 runs (158 atoms): 115 to 1,168 s each on 16 vCPUs (AMD EPYC, Intel Xeon).", "HSE06 single point, 4 runs (158 atoms): 514 to 966 s each on 16 vCPUs (AMD EPYC, Intel Xeon)."]}